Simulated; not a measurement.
{"formula": "NaTl2SrBr5", "space_group": "Cmc2_1", "property": "orbital make-up of the electronic states", "method": {"name": "r²SCAN+rVV10, with Löwdin's projections of the states", "program": "our DFT code", "known_error": "In our tests on 61 crystals, our DFT code and VASP agreed within 0.05 eV on a centre and 1 point on a share nine times in ten, but another choice of orbitals often changes a share by 10 to 60% of itself, and typically moves a centre by 0.1 eV, or by 0.3 for an early metal's d and 0.7 for a metal's p."}, "notes": ["Our DFT code projects the states on free atoms' orbitals, made orthogonal by Löwdin's method, and our own script averages over energy, so counts and shares are approximate.", "A shell's centre is the mean energy of the middle 80% of its filled states, over all its element's atoms, and its marks are the means around their 10% and 90% points. Its count includes its share of the bonds, so a formally empty shell has one too.", "Energies are from the valence-band top, and states are counted down to −17 eV. A shell may have gaps between its marks, so its centre is a mean and needn't be a level. Weight in a distant band can pull a mark far out, and the centre too.", "The shares of the highest filled and the lowest empty state are means over any states that are degenerate with them. Those within 0.3 eV can differ, since a flatter band nearby can outweigh that state.", "The rest of the states lies in shells that aren't named, such as most elements' outer s, or in no orbital, as between the atoms. Most metals' empty p shells aren't projected on, so their neighbours' counts and shares take in part of that weight.", "The empty d shell of Sr is projected on for the shares, and not for the counts.", "The d shell of Sr is wide enough to take in part of the neighbours' states, so its weight in the filled states can be too high.", "These states are calculated without spin–orbit coupling, which would split Br 4p and Tl 6p.", "The remaining notes are on the crystal's structure and ground state.", "Without spin–orbit coupling, the gap in r²SCAN+rVV10 of a halide of Tl or Pb is typically about 10% too narrow.", "With spin–orbit coupling a gap in r²SCAN+rVV10 is usually too narrow, so it needn't be nearer the real one than the gap without."], "caution": "The crystal's structure or ground state is in some doubt; see the notes after the results.", "values": {"filled_shells": {"Tl 6s": {"electrons_per_atom": 2.0, "centre_eV": -3.47, "lower_mark_eV": -4.6, "upper_mark_eV": -0.4}, "Tl 6p": {"electrons_per_atom": 0.8, "centre_eV": null, "lower_mark_eV": null, "upper_mark_eV": -1.1}, "Br 4p": {"electrons_per_atom": 5.6, "centre_eV": -1.6, "lower_mark_eV": -2.7, "upper_mark_eV": -0.7}}, "shares_within_0.3_eV_of_the_valence_band_top_percent": {"Br 4p": 68, "Tl 6s": 28, "Tl 6p": 3, "Sr 4d": 1, "the rest": 1}, "shares_within_0.3_eV_of_the_conduction_band_bottom_percent": {"Tl 6p": 75, "Br 4p": 5, "Sr 4d": 3, "the rest": 16}, "shares_of_the_highest_filled_state_percent": {"Br 4p": 64, "Tl 6s": 33, "Tl 6p": 1, "Sr 4d": 1, "the rest": 1}, "shares_of_the_lowest_empty_state_percent": {"Tl 6p": 71, "Sr 4d": 5, "Br 4p": 4, "the rest": 20}}, "structure": {"cell": {"a": 4.527, "b": 18.933, "c": 13.876}, "sites": [["Na", "4a", 0, 0.0292, 0], ["Tl", "4a", 0, 0.3726, 0.1602], ["Tl", "4a", 0, 0.4021, 0.7766], ["Sr", "4a", 0, 0.2836, 0.4444], ["Br", "4a", 0, 0.0081, 0.691], ["Br", "4a", 0, 0.1251, 0.4584], ["Br", "4a", 0, 0.1864, 0.0859], ["Br", "4a", 0, 0.2242, 0.7957], ["Br", "4a", 0, 0.4388, 0.396]], "relaxed_in": "r²SCAN+rVV10", "starting_structure": "a calculated one from the Alexandria database"}, "ground_state": {"method": "r²SCAN+rVV10", "program": "our DFT code", "energy_above_hull_meV_per_atom": 47, "magnetic_order": "none"}, "notes_on_the_results": {"notes": ["Part of Tl 6p lies far down, among the s bands, which pull its lower mark down to −13.8 eV, and can pull its centre too, which comes out at −3.83 eV, so neither is given as a value.", "The remaining notes are on the crystal's structure and ground state.", "The crystal's relaxation moved far from the starting structure."]}, "run_times": {"this_property": ["Our DFT code, r²SCAN+rVV10 single point with density of states, 2 runs (18 atoms, 108 k-points, 676-point k-mesh for the density of states): 78 s to 3.2 min each on 16 vCPUs.", "Of these, the runs added for the analysis of the shells (methods run: r²SCAN+rVV10) used 21 vCPU-minutes.", "Of these, the runs added for the analysis of the band edges (methods run: r²SCAN+rVV10) used 51 vCPU-minutes.", "A calculation may also rest on runs that weren't added for it."]}}